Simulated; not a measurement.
{"formula": "NiAuZn", "space_group": "Cm", "property": "orbital make-up of the electronic states", "method": {"name": "r²SCAN, with Löwdin's projections of the states", "program": "our DFT code", "known_error": "In our tests on 61 crystals, our DFT code and VASP agreed within 0.05 eV on a centre and 1 point on a share nine times in ten, but another choice of orbitals often changes a share by 10 to 60% of itself, and typically moves a centre by 0.1 eV, or by 0.3 for an early metal's d and 0.7 for a metal's p."}, "notes": ["Our DFT code projects the states on free atoms' orbitals, made orthogonal by Löwdin's method, and our own script averages over energy, so counts and shares are approximate.", "A shell's centre is the mean energy of the middle 80% of its filled states, over all its element's atoms, and its marks are the means around their 10% and 90% points. Its count includes its share of the bonds, so a formally empty shell has one too.", "In our tests against measurement (in arXiv:1505.05245 and arXiv:2007.11150), r²SCAN put the d states of Zn and Cd 1.6 to 3.2 eV too high.", "Energies are from the Fermi level, and states are counted down to −12 eV, or −17 for Zn 3d. A shell may have gaps between its marks, so its centre is a mean and needn't be a level. Weight in a distant band can pull a mark far out, and the centre too.", "Densities of states are of both spins, and are converged to about 5%, except beside narrow peaks and in dips. Those at the Fermi level are averaged over about 0.1 eV, so beside a steep edge they take in its tail.", "The rest of the states lies in shells that aren't named, such as most elements' outer s, or in no orbital, as between the atoms. Most metals' empty p shells aren't projected on, so their neighbours' counts and shares take in part of that weight.", "These states are calculated without spin–orbit coupling, which would split Au 5d."], "values": {"filled_shells": {"Ni 3d": {"electrons_per_atom": 9.0, "centre_eV": -1.36, "lower_mark_eV": -3.1, "upper_mark_eV": -0.5}, "Au 5d": {"electrons_per_atom": 9.7, "centre_eV": -5.29, "lower_mark_eV": -7.2, "upper_mark_eV": -3.3}, "Zn 3d": {"electrons_per_atom": 10.0, "centre_eV": -7.64, "lower_mark_eV": -8.1, "upper_mark_eV": -6.5}}, "states_at_the_fermi_level_per_eV_per_atom": 0.39, "mean_states_per_eV_per_atom_in_ranges_from_the_fermi_level": {"−1.5 to 0 eV": 1.32, "−0.3 to 0 eV": 0.52, "0 to 0.3 eV": 0.34, "0 to 1.5 eV": 0.34}, "shares_at_the_fermi_level_percent": {"Ni 3d": 60, "Au 5d": 6, "Zn 3d": 1, "the rest": 34}, "states_at_the_fermi_level_per_eV_per_atom_of_its_element": {"Ni 3d": 0.69, "Au 5d": 0.065, "Zn 3d": 0.006}}, "structure": {"cell": {"a": 8.38, "b": 3.812, "c": 5.4, "beta": 107.11}, "sites": [["Ni", "2a", 0, 0, 0], ["Ni", "2a", 0.3222, 0, 0.1606], ["Au", "2a", 0.3412, 0, 0.6841], ["Au", "2a", 0.6488, 0, 0.3259], ["Zn", "2a", 0.6769, 0, 0.8618], ["Zn", "2a", 0.9809, 0, 0.4696]], "relaxed_in": "r²SCAN", "starting_structure": "a calculated one from the Alexandria database"}, "ground_state": {"method": "r²SCAN", "program": "our DFT code", "energy_above_hull_meV_per_atom": 41, "magnetic_order": "none"}, "notes_on_the_results": {"notes": ["Within 1.5 eV of the Fermi level the density of states, per eV and atom and averaged over about 0.1 eV, is highest (2.05) at −0.85 eV. It stays above half of that from −2.08 to −0.38 eV, which reaches beyond those 1.5 eV. Within 1.5 eV of the Fermi level it is lowest (0.28) at the upper end of that range."]}, "run_times": {"this_property": ["Our DFT code, r²SCAN single point with density of states (6 atoms, 700 k-points, 4,693-point k-mesh for the density of states): 87 s on 16 vCPUs (Intel Xeon)."]}}